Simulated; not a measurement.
{"formula": "C14H14INO", "space_group": "P2_1", "property": "electric field gradients and quadrupole couplings", "method": {"name": "r²SCAN+rVV10", "program": "dft", "known_error": "In our tests on 74 crystals, 83 quadrupole couplings of various elements lay typically 10% from the measured ones, and within 25% four times in five, though small ones can be far off."}, "notes": ["The gradients are for atoms at rest. Vzz is the tensor's principal value of largest size. A coupling is the size of eQVzz/h, for the isotope's tabulated quadrupole moment Q (Stone, IAEA, INDC(NDS)-0833, 2021). A site's number counts its element's sites in the structure's order.", "Spin–orbit coupling is left out, which can move the gradients at and beside I. In our tests it moved some heavy elements' by next to nothing, and Bi's in Bi₂Se₃ by over half.", "Our tests had no ²H, and no ¹⁴N in a molecule. Where water or a CH₃, NH₃ or NH₄ group turns, a measured coupling is an average, and can be far smaller.", "The remaining notes are on the crystal's structure and ground state.", "In a crystal of molecules, the gap in r²SCAN+rVV10 was typically 35 to 45% narrower than by G₀W₀ in our tests."], "caution": "Some of these results are doubtful; see the notes after them.", "structure": {"cell": {"a": 6.901, "b": 8.353, "c": 11.146, "beta": 106.01}, "sites": [["C", "2a", 0.0146, 0.0049, 0.1547], ["C", "2a", 0.0142, 0.5306, 0.0812], ["C", "2a", 0.0491, 0.4435, 0.6436], ["C", "2a", 0.035, 0.5, 0.3001], ["C", "2a", 0.0909, 0.4821, 0.974], ["C", "2a", 0.1075, 0.44, 0.7735], ["C", "2a", 0.1472, 0.9001, 0.7704], ["C", "2a", 0.1333, 0.0158, 0.4156], ["C", "2a", 0.1781, 0.9392, 0.9094], ["C", "2a", 0.168, 0.5085, 0.2112], ["C", "2a", 0.2002, 0.075, 0.2156], ["C", "2a", 0.2543, 0.0805, 0.3447], ["C", "2a", 0.2686, 0.4065, 0.9746], ["C", "2a", 0.308, 0.6473, 0.2308], ["H", "2a", 0.0251, 0.1585, 0.9294], ["H", "2a", -0.0115, 0.6214, 0.3172], ["H", "2a", 0.1444, 0.3938, 0.5901], ["H", "2a", 0.1139, 0.7731, 0.7532], ["H", "2a", 0.1155, 0.4486, 0.39], ["H", "2a", 0.1986, 0.8303, 0.966], ["H", "2a", 0.1818, 0.0237, 0.5165], ["H", "2a", 0.2812, 0.9271, 0.7404], ["H", "2a", 0.252, 0.3973, 0.2129], ["H", "2a", 0.2505, 0.759, 0.2623], ["H", "2a", 0.3109, 1.0145, 0.9455], ["H", "2a", 0.2973, 0.1237, 0.163], ["H", "2a", 0.3853, 0.314, 0.83], ["H", "2a", 0.3924, 0.3709, 0.0526], ["O", "2a", 0.4696, 0.6468, 0.2065], ["N", "2a", 0.2791, 0.3817, 0.8547], ["I", "2a", 0.4769, 0.698, 0.5608]], "relaxed_in": "r²SCAN+rVV10", "starting_structure": "a measured one from the Crystallography Open Database"}, "values": {"sites": {"C1": {"Vzz_1e21_V_per_m2": 1.92, "asymmetry": 0.09}, "C2": {"Vzz_1e21_V_per_m2": 1.04, "asymmetry": 0.9}, "C3": {"Vzz_1e21_V_per_m2": 2.33, "asymmetry": 0.14}, "C4": {"Vzz_1e21_V_per_m2": 0.88, "asymmetry": 0.42}, "C5": {"Vzz_1e21_V_per_m2": 1.0, "asymmetry": 0.5}, "C6": {"Vzz_1e21_V_per_m2": -2.39, "asymmetry": 0.16}, "C7": {"Vzz_1e21_V_per_m2": 1.06, "asymmetry": 0.81}, "C8": {"Vzz_1e21_V_per_m2": 2.1, "asymmetry": 0.32}, "C9": {"Vzz_1e21_V_per_m2": 1.07, "asymmetry": 0.57}, "C10": {"Vzz_1e21_V_per_m2": -0.72, "asymmetry": 0.81}, "C11": {"Vzz_1e21_V_per_m2": 2.07, "asymmetry": 0.08}, "C12": {"Vzz_1e21_V_per_m2": -2.82, "asymmetry": 0.79}, "C13": {"Vzz_1e21_V_per_m2": -2.37, "asymmetry": 0.11}, "C14": {"Vzz_1e21_V_per_m2": 5.91, "asymmetry": 0.2}, "H1": {"Vzz_1e21_V_per_m2": 2.56, "asymmetry": 0.02, "isotope": "2H", "quadrupole_coupling_size_MHz": 0.177, "highest_NQR_line_MHz": 0.134}, "H2": {"Vzz_1e21_V_per_m2": 2.7, "asymmetry": 0.03, "isotope": "2H", "quadrupole_coupling_size_MHz": 0.187, "highest_NQR_line_MHz": 0.141}, "H3": {"Vzz_1e21_V_per_m2": 2.88, "asymmetry": 0.07, "isotope": "2H", "quadrupole_coupling_size_MHz": 0.199, "highest_NQR_line_MHz": 0.153}, "H4": {"Vzz_1e21_V_per_m2": 2.77, "asymmetry": 0.03, "isotope": "2H", "quadrupole_coupling_size_MHz": 0.191, "highest_NQR_line_MHz": 0.145}, "H5": {"Vzz_1e21_V_per_m2": 2.81, "asymmetry": 0.02, "isotope": "2H", "quadrupole_coupling_size_MHz": 0.194, "highest_NQR_line_MHz": 0.147}, "H6": {"Vzz_1e21_V_per_m2": 2.75, "asymmetry": 0.02, "isotope": "2H", "quadrupole_coupling_size_MHz": 0.19, "highest_NQR_line_MHz": 0.144}, "H7": {"Vzz_1e21_V_per_m2": 2.89, "asymmetry": 0.08, "isotope": "2H", "quadrupole_coupling_size_MHz": 0.2, "highest_NQR_line_MHz": 0.154}, "H8": {"Vzz_1e21_V_per_m2": 2.77, "asymmetry": 0.03, "isotope": "2H", "quadrupole_coupling_size_MHz": 0.191, "highest_NQR_line_MHz": 0.145}, "H9": {"Vzz_1e21_V_per_m2": 2.73, "asymmetry": 0.02, "isotope": "2H", "quadrupole_coupling_size_MHz": 0.189, "highest_NQR_line_MHz": 0.142}, "H10": {"Vzz_1e21_V_per_m2": 2.42, "asymmetry": 0.02, "isotope": "2H", "quadrupole_coupling_size_MHz": 0.168, "highest_NQR_line_MHz": 0.127}, "H11": {"Vzz_1e21_V_per_m2": 2.76, "asymmetry": 0.03, "isotope": "2H", "quadrupole_coupling_size_MHz": 0.191, "highest_NQR_line_MHz": 0.144}, "H12": {"Vzz_1e21_V_per_m2": 2.9, "asymmetry": 0.07, "isotope": "2H", "quadrupole_coupling_size_MHz": 0.2, "highest_NQR_line_MHz": 0.154}, "H13": {"Vzz_1e21_V_per_m2": 3.0, "asymmetry": 0.18, "isotope": "2H", "quadrupole_coupling_size_MHz": 0.207, "highest_NQR_line_MHz": 0.165}, "H14": {"Vzz_1e21_V_per_m2": 2.95, "asymmetry": 0.09, "isotope": "2H", "quadrupole_coupling_size_MHz": 0.204, "highest_NQR_line_MHz": 0.158}, "O": {"Vzz_1e21_V_per_m2": -17.5, "asymmetry": 0.31, "isotope": "17O", "quadrupole_coupling_size_MHz": 10.8, "highest_NQR_line_MHz": 3.19}, "N": {"Vzz_1e21_V_per_m2": -5.87, "asymmetry": 0.37, "isotope": "14N", "quadrupole_coupling_size_MHz": 2.9, "highest_NQR_line_MHz": 2.45}, "I": {"Vzz_1e21_V_per_m2": 107, "asymmetry": 0.05, "Vzz_axis": "towards a neighbouring C", "isotope": "127I", "quadrupole_coupling_size_MHz": 1774, "highest_NQR_line_MHz": 532}}}, "ground_state": {"method": "r²SCAN+rVV10", "program": "dft", "energy_above_hull_meV_per_atom": 206, "magnetic_order": "none"}, "notes_on_the_results": {"notes": ["Among the atoms of I, Vzz lies along 2 different directions.", "By Löwdin's projections, I's p orbital along the axis of Vzz holds 1.11 electrons, and the two across it 1.94 each on average. These counts move charge from anions to cations, so they compare only between sites with like neighbours, and to about 0.03 electron. In our tests such counts followed large changes of a gradient, but not always those of about 10%.", "Where the asymmetry is near 1, Vzz's sign and axis say little.", "The remaining notes are on the crystal's structure and ground state.", "Its volume ends 8% smaller than in the measured structure from which it began. The calculation leaves out thermal and zero-point expansion."]}, "run_times": {"this_property": ["r²SCAN+rVV10 single point with electric field gradients (62 atoms, 72 k-points): 55 s on 16 vCPUs (Intel Xeon).", "r²SCAN+rVV10 single point (62 atoms, 72 k-points): 84 s on 16 vCPUs (Intel Xeon).", "Together these used 37 vCPU-minutes."]}}